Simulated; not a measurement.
{"material": "amorphous SiO₂/largely crystalline HfO₂ with an oxide layer of 50% Ba and 50% Dy", "family": "dipole layers between amorphous silica and largely crystalline hafnia", "design": {"dopant": "Dy", "codopant": "Ba", "share": 50}, "added_cations_1e14_per_cm2": {"Ba": 3.63, "Dy": 3.63}, "method": "Learned potentials made this structure. NEP89 quenched the two films, and PET-MAD relaxed them, and then, with every mass set to 25 u, melted the middle of the stack at 5000 K, held it at 3200 K for 4.5 ps, cooled it to 1400 K in 9 ps and then to 100 K, and relaxed it. r²SCAN in our DFT code at 500 eV (PAW, Γ point, dipole correction) then relaxed it for up to 12 steps, towards 0.12 eV/Å. Atoms tagged 0 stayed where the potentials put them, and those tagged 2 moved as one body. The undoped stacks' and crystalline oxides' values were calculated beforehand in our DFT code, with the same PAW files. A threshold shift is the vacuum step of a blank, which is the same stack with a layer of HfO₂, less this stack's. The learned potential is poor for open 4f shells, so it melted Y in place of Dy, and only the DFT relaxation tells the two apart. There Dy is trivalent, with its 4f electrons held in the core, so their levels are left out of the gap.", "check_against_measurements": "This method missed its check: for six elements, differences between mean shifts were 0.32 V off, where 0.25 was allowed and predicting no change gives 0.44. That supports a large change's direction, and not its size. The other quantities are unchecked. No measured shift was compared for Ba. Measured with Dy alone, in other stacks: about −0.25 V from a 1 nm cap, of which an unknown share reached the interface (Van Elshocht et al., Journal of Vacuum Science and Technology B 27, 209, 2009).", "limits": "There is no silicon channel, gate metal or fixed charge, and the layer was put at the interface by hand. The potentials have no explicit long-range electrostatics. PET-MAD's energies favour large dipoles more than r²SCAN's do, so it probably exaggerates differences between layers. The slab's free faces can set its gap. The melt's height is fixed by an assumed volume for each oxide, which the added thickness mostly repeats.", "note": "This is one small glass. Its step scatters from glass to glass by 0.6 to 1.2 V, depending on the layer, so only the mean of many is a prediction. A state's shares are as our DFT code divides it among the atoms, and another division would give other shares.", "caution": "Some of these results are doubtful; see the notes after them.", "zero_of_the_shifts": "The blank only adds HfO₂ to HfO₂, which should shift nothing, yet its vacuum step lies 0.26 ± 0.05 V from that of the stack with no layer, for an unknown cause. So the zero of these shifts is unsure by about that much, and those from the blank were mostly more negative than the measured ones.", "threshold_shift_of_all_cells_V": {"mean": -0.98, "standard_error": 0.08, "cells": 128, "mean_from_the_stack_with_no_layer": -0.715}, "r2SCAN": {"vacuum_step_hafnia_less_silica_eV": -2.476, "slab_gap_eV": 3.611, "highest_filled_state_shares": {"Si": 0.04, "O": 0.95, "Hf": 0.0, "Ba": 0.01, "Dy": 0.0}, "lowest_empty_state_shares": {"Si": 0.0, "O": 0.38, "Hf": 0.62, "Ba": 0.0, "Dy": 0.0}, "threshold_shift_V": 0.871, "largest_force_left_eV_per_angstrom": 0.103, "dopants": {"Ba": {"effective_coordination_number": 5.65, "oxygen_bond_angstrom": 2.698, "share_of_its_oxygens_on_Si": 0.61, "share_of_its_oxygens_on_Hf": 0.44}, "Dy": {"effective_coordination_number": 5.73, "oxygen_bond_angstrom": 2.283, "share_of_its_oxygens_on_Si": 0.26, "share_of_its_oxygens_on_Hf": 0.74}}, "Si_O_Si_bridges": 44, "oxygens_on_one_Si": 9, "O_O_bonds": 0}, "structure_from_the_learned_potentials": {"cell_angstrom": [10.5, 10.5, 30.0], "elements": "Si Si O O Si O O Si O Si Si Si O O O O Si Si O O O O Si O O O O O Si O Si O O O O O Si O Si O Si O O O O O O O O O Si O Si Si Si Si O Si O O O O O Si Si O O O O O O Si O Hf O Hf O O O O O O O O O Hf O Hf Hf O O O O O O Hf Hf O Hf Hf O O O O O O Hf Hf O Hf Hf Hf O O Hf O Hf O O Hf O Hf O O Hf Hf O Hf O O O O O O Hf O O O O Hf O Hf O O O Ba O Dy Dy O Dy Ba O Dy O O Ba O O O Ba O", "tags": "011000010001101000101101010110100101011010111000000101110001111011010101222121111121211212211212111121122221112122212222222212112221112211221111111111111111111111", "positions_angstrom": [[4.136, 7.156, 6.605], [7.442, 0.29, 11.878], [7.577, 1.665, 11.073], [8.192, 3.64, 8.923], [0.783, 10.255, 6.257], [3.46, 0.611, 9.289], [5.888, 6.121, 8.824], [4.583, 6.198, 11.922], [10.328, 5.417, 8.202], [1.398, 2.364, 6.751], [1.23, 7.497, 6.176], [3.034, 8.043, 13.596], [8.123, 9.552, 11.05], [1.045, 3.868, 6.327], [3.342, 2.674, 10.707], [9.166, 0.664, 9.122], [3.33, 0.616, 7.682], [4.938, 7.411, 9.22], [6.027, 5.791, 12.524], [4.761, 0.127, 7.142], [4.774, 1.117, 14.256], [8.345, 6.034, 13.586], [5.347, 4.935, 7.802], [3.289, 0.453, 11.999], [4.253, 4.158, 8.711], [0.5, 10.116, 18.264], [7.31, 9.97, 7.358], [1.09, 6.539, 10.34], [8.828, 8.133, 10.816], [4.71, 5.647, 6.486], [7.79, 3.159, 10.445], [0.608, 2.029, 8.132], [0.932, 1.259, 5.622], [1.156, 1.069, 10.503], [3.703, 7.352, 8.164], [3.964, 4.919, 11.236], [5.804, 9.42, 7.426], [6.064, 3.434, 10.399], [7.623, 5.777, 12.194], [8.168, 1.87, 6.977], [10.404, 1.67, 9.589], [9.794, 10.191, 6.853], [4.221, 9.132, 13.57], [5.877, 10.446, 12.09], [3.842, 6.622, 13.318], [0.265, 6.257, 5.733], [1.03, 7.616, 7.806], [5.348, 8.243, 6.358], [2.071, 10.156, 7.275], [5.714, 8.797, 8.93], [7.937, 3.423, 7.35], [9.736, 2.765, 10.572], [8.584, 0.428, 7.6], [2.785, 1.167, 10.64], [4.49, 3.723, 10.26], [0.883, 7.031, 11.895], [6.418, 3.913, 7.173], [10.377, 4.962, 6.64], [2.784, 7.264, 5.748], [4.585, 7.381, 10.807], [10.03, 7.996, 11.914], [8.1, 4.346, 11.586], [8.171, 0.457, 13.318], [0.256, 6.779, 8.971], [4.551, 0.145, 13.01], [7.756, 6.962, 11.106], [2.973, 2.084, 7.052], [9.492, 7.757, 9.381], [0.846, 8.879, 5.406], [0.765, 5.866, 12.962], [8.918, 4.305, 6.395], [5.291, 4.356, 17.501], [3.522, 0.309, 24.53], [10.142, 7.306, 23.066], [6.008, 2.057, 22.766], [8.159, 5.248, 20.651], [6.006, 5.556, 22.774], [4.381, 7.234, 20.956], [4.708, 3.66, 20.905], [9.876, 3.888, 20.969], [9.796, 0.14, 15.803], [6.654, 0.967, 16.89], [0.757, 9.055, 22.774], [7.342, 9.192, 15.728], [0.754, 5.557, 22.78], [6.455, 9.623, 17.469], [7.377, 3.448, 20.632], [2.229, 2.057, 24.158], [8.076, 0.768, 15.292], [8.77, 3.805, 24.535], [8.731, 2.062, 22.571], [8.256, 8.834, 18.433], [0.685, 7.639, 17.11], [3.484, 2.064, 22.574], [9.91, 0.221, 20.933], [10.142, 3.807, 23.063], [9.013, 1.982, 20.359], [9.291, 5.412, 18.999], [5.857, 2.185, 19.95], [2.854, 1.98, 20.475], [6.007, 9.056, 22.771], [4.476, 5.305, 18.553], [4.544, 9.586, 16.992], [3.482, 9.055, 22.578], [3.52, 3.806, 24.533], [8.728, 5.556, 22.578], [2.228, 5.555, 24.163], [9.592, 7.292, 18.118], [4.209, 3.666, 16.512], [7.847, 8.976, 20.4], [2.228, 9.055, 24.162], [0.835, 9.495, 20.015], [8.77, 0.309, 24.525], [8.769, 7.306, 24.536], [7.477, 9.055, 24.159], [9.958, 7.967, 20.303], [10.145, 0.307, 23.058], [6.329, 3.805, 24.584], [3.479, 5.556, 22.576], [7.479, 2.057, 24.155], [3.519, 7.306, 24.531], [4.895, 0.307, 23.06], [6.332, 0.308, 24.584], [1.079, 3.805, 24.59], [3.495, 5.427, 20.297], [7.477, 5.555, 24.161], [1.839, 5.775, 19.162], [0.643, 4.147, 19.286], [1.082, 0.308, 24.584], [1.079, 7.308, 24.594], [6.329, 7.307, 24.587], [1.073, 2.118, 19.404], [2.308, 0.071, 20.84], [4.816, 0.553, 20.996], [4.891, 3.806, 23.059], [8.731, 9.053, 22.576], [6.293, 3.313, 18.268], [9.145, 2.6, 18.512], [0.757, 2.058, 22.771], [4.892, 7.304, 23.06], [0.592, 3.914, 17.266], [4.067, 9.167, 20.401], [7.384, 7.066, 20.63], [2.176, 3.9, 20.726], [5.921, 9.124, 19.503], [10.122, 3.594, 13.058], [2.617, 8.657, 19.169], [4.329, 1.464, 16.392], [0.343, 1.582, 17.197], [8.722, 2.7, 15.465], [8.373, 4.19, 17.029], [6.289, 6.993, 14.948], [8.785, 6.416, 16.573], [2.284, 9.262, 16.996], [2.268, 0.868, 16.454], [6.363, 5.208, 16.648], [9.872, 8.041, 14.704], [1.996, 8.145, 12.356], [2.343, 8.012, 15.039], [7.408, 0.77, 20.117], [2.313, 5.569, 16.478], [4.094, 1.848, 18.902]]}, "structure_after_r2SCAN": {"cell_angstrom": [10.5, 10.5, 30.0], "elements": "Si Si O O Si O O Si O Si Si Si O O O O Si Si O O O O Si O O O O O Si O Si O O O O O Si O Si O Si O O O O O O O O O Si O Si Si Si Si O Si O O O O O Si Si O O O O O O Si O Hf O Hf O O O O O O O O O Hf O Hf Hf O O O O O O Hf Hf O Hf Hf O O O O O O Hf Hf O Hf Hf Hf O O Hf O Hf O O Hf O Hf O O Hf Hf O Hf O O O O O O Hf O O O O Hf O Hf O O O Ba O Dy Dy O Dy Ba O Dy O O Ba O O O Ba O", "tags": "011000010001101000101101010110100101011010111000000101110001111011010101222121111121211212211212111121122221112122212222222212112221112211221111111111111111111111", "positions_angstrom": [[4.136, 7.156, 6.605], [7.394, 0.243, 11.776], [7.52, 1.599, 10.95], [8.192, 3.64, 8.923], [0.783, 10.255, 6.257], [3.46, 0.611, 9.289], [5.888, 6.121, 8.824], [4.594, 6.162, 11.894], [10.328, 5.417, 8.202], [1.398, 2.364, 6.751], [1.23, 7.497, 6.176], [3.039, 8.002, 13.54], [8.085, 9.477, 11.01], [1.045, 3.868, 6.327], [3.358, 2.646, 10.716], [9.166, 0.664, 9.122], [3.33, 0.616, 7.682], [4.938, 7.411, 9.22], [6.033, 5.737, 12.482], [4.761, 0.127, 7.142], [4.797, 1.082, 14.168], [8.348, 5.963, 13.558], [5.347, 4.935, 7.802], [3.237, 0.425, 11.993], [4.253, 4.158, 8.711], [0.54, 10.06, 18.118], [7.31, 9.97, 7.358], [1.093, 6.501, 10.328], [8.816, 8.074, 10.79], [4.71, 5.647, 6.486], [7.771, 3.122, 10.422], [0.608, 2.029, 8.132], [0.932, 1.259, 5.622], [1.15, 1.064, 10.495], [3.703, 7.352, 8.164], [3.932, 4.9, 11.225], [5.804, 9.42, 7.426], [6.054, 3.439, 10.4], [7.63, 5.705, 12.166], [8.168, 1.87, 6.977], [10.403, 1.657, 9.578], [9.794, 10.191, 6.853], [4.208, 9.106, 13.536], [5.83, 10.394, 11.984], [3.861, 6.59, 13.294], [0.265, 6.257, 5.733], [1.03, 7.616, 7.806], [5.348, 8.243, 6.358], [2.071, 10.156, 7.275], [5.714, 8.797, 8.93], [7.937, 3.423, 7.35], [9.713, 2.729, 10.57], [8.584, 0.428, 7.6], [2.774, 1.153, 10.629], [4.483, 3.71, 10.254], [0.884, 6.995, 11.871], [6.418, 3.913, 7.173], [10.377, 4.962, 6.64], [2.784, 7.264, 5.748], [4.596, 7.368, 10.81], [10.02, 7.939, 11.893], [8.094, 4.257, 11.605], [8.115, 0.436, 13.215], [0.256, 6.779, 8.971], [4.538, 0.102, 12.939], [7.782, 6.868, 11.062], [2.973, 2.084, 7.052], [9.495, 7.75, 9.361], [0.846, 8.879, 5.406], [0.789, 5.843, 12.958], [8.918, 4.305, 6.395], [5.306, 4.25, 17.342], [3.543, 0.186, 24.347], [10.163, 7.183, 22.883], [6.029, 1.934, 22.583], [8.183, 5.107, 20.476], [6.026, 5.433, 22.59], [4.389, 7.12, 20.782], [4.728, 3.542, 20.729], [9.904, 3.764, 20.795], [9.801, 0.029, 15.647], [6.662, 0.914, 16.773], [0.777, 8.932, 22.591], [7.344, 9.139, 15.631], [0.775, 5.434, 22.597], [6.473, 9.579, 17.363], [7.401, 3.315, 20.478], [2.25, 1.934, 23.975], [8.079, 0.69, 15.179], [8.791, 3.682, 24.352], [8.752, 1.939, 22.388], [8.288, 8.755, 18.305], [0.675, 7.551, 17.029], [3.505, 1.941, 22.391], [9.931, 0.093, 20.758], [10.162, 3.683, 22.88], [9.045, 1.855, 20.174], [9.325, 5.275, 18.838], [5.874, 2.07, 19.791], [2.86, 1.855, 20.299], [6.027, 8.932, 22.588], [4.521, 5.223, 18.394], [4.554, 9.518, 16.918], [3.503, 8.931, 22.395], [3.541, 3.683, 24.35], [8.749, 5.432, 22.395], [2.249, 5.432, 23.98], [9.578, 7.174, 18.002], [4.192, 3.571, 16.388], [7.861, 8.859, 20.256], [2.248, 8.932, 23.978], [0.857, 9.361, 19.839], [8.791, 0.186, 24.342], [8.79, 7.183, 24.353], [7.498, 8.932, 23.976], [9.992, 7.826, 20.177], [10.166, 0.184, 22.875], [6.35, 3.682, 24.401], [3.5, 5.432, 22.393], [7.5, 1.934, 23.972], [3.54, 7.182, 24.348], [4.915, 0.184, 22.877], [6.352, 0.185, 24.401], [1.1, 3.682, 24.407], [3.516, 5.31, 20.125], [7.498, 5.432, 23.978], [1.876, 5.656, 18.992], [0.674, 4.03, 19.105], [1.102, 0.184, 24.401], [1.1, 7.185, 24.411], [6.35, 7.184, 24.404], [1.09, 2.015, 19.215], [2.314, -0.05, 20.674], [4.826, 0.445, 20.816], [4.912, 3.683, 22.876], [8.752, 8.929, 22.393], [6.304, 3.22, 18.127], [9.164, 2.494, 18.346], [0.778, 1.935, 22.588], [4.912, 7.181, 22.877], [0.606, 3.834, 17.082], [4.078, 9.048, 20.223], [7.426, 6.931, 20.444], [2.199, 3.779, 20.555], [5.948, 9.002, 19.381], [10.157, 3.539, 13.015], [2.623, 8.523, 19.017], [4.327, 1.38, 16.284], [0.338, 1.5, 16.99], [8.806, 2.591, 15.369], [8.384, 4.09, 16.891], [6.298, 6.934, 14.886], [8.759, 6.328, 16.467], [2.287, 9.194, 16.868], [2.268, 0.777, 16.266], [6.381, 5.055, 16.458], [9.895, 7.966, 14.636], [2.003, 8.114, 12.303], [2.333, 7.947, 14.972], [7.429, 0.654, 19.928], [2.336, 5.507, 16.323], [4.105, 1.731, 18.733]]}, "notes_on_the_results": {"known_limit": "Where our DFT code holds a lanthanide's 4f shell in the core, it uses pslibrary's PAW files with an added f projector. That projector was set by agreement with VASP, so a repeat in VASP isn't wholly independent. "}, "run_times": ["melt and quench of 2 cells with the learned potential PET-MAD, 64 runs (162 atoms): 2,044 to 5,319 s each on 4 vCPUs (AMD EPYC, Intel Xeon).", "r²SCAN relaxation in our DFT code, 128 runs (162 atoms): 120 to 1,355 s each on 16 vCPUs (AMD EPYC, Intel Xeon).", "HSE06 single point in our DFT code, 4 runs (162 atoms): 487 to 841 s each on 16 vCPUs (AMD EPYC)."]}